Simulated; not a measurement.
{"formula": "KOsCl2F6", "space_group": "Pmmn", "property": "relaxed structure and formation energy", "method": {"name": "r²SCAN+rVV10", "program": "dft", "known_error": "On layered crystals in our tests, it missed measured formation enthalpies by 0.08 eV per atom and volumes by 1.9% on average; but in 131 F-rich crystals, r²SCAN+rVV10, mostly without a U, made every volume smaller than the measured one, by 6% on average. Its competing phases and elements may have used any of our builds. Put on one zero, their energies agreed within 0.13 meV per atom in nine of ten, but about one magnetic run in fifty ended in another state."}, "notes": ["The values with spin–orbit coupling rest on a further run, with no atom moved and the spins started along c. All the others leave it out.", "The hull is built from a list of measured and predicted phases of these elements, in the same method. Most of those were relaxed by a learned potential and then loosely by DFT, which in a few left the potential's cell as it was.", "In our tests the cohesive energies of 22 transition metals missed by 0.4 eV per atom on average, and a compound carries its elements' errors in proportion.", "A label such as F1 counts that element's sites, in the structure's order.", "The formation energy is relative to bcc K, hcp Os, Cl₂ molecules and F₂ molecules.", "Our list of phases has no other structure of this formula, so none was compared.", "Its gap is called direct or indirect in the zone of the magnetic cell, which is twice as large as the crystal's primitive cell and folds its bands.", "Without a U, the gap in r²SCAN+rVV10 of a compound with moments on an open d shell can be several times too narrow.", "With spin–orbit coupling a gap in r²SCAN+rVV10 is usually too narrow, so it needn't be nearer the real one than the gap without.", "The magnetic orders were compared without spin–orbit coupling, which is strong on Os, and can change which is lowest.", "r²SCAN+rVV10 can choose the wrong magnetic order, or give one to a crystal that really has none."], "caution": "Some of these results are doubtful; see the notes after them.", "structure": {"origin_choice": 2, "cell": {"a": 6.015, "b": 8.841, "c": 8.038}, "sites": [["K", "2a", 0.25, 0.25, 0.2018], ["Os", "2b", 0.25, 0.75, 0.2141], ["Cl", "4e", 0.25, 0.6368, 0.7022], ["F", "4e", 0.25, 0.5364, 0.2133], ["F", "4f", 0.5245, 0.25, 0.6246], ["F", "4f", 0.5263, 0.25, 0.952]], "relaxed_in": "r²SCAN+rVV10", "before_relaxation": {"source": "a calculated one from the Alexandria database", "space_group": "Pmmn", "origin_choice": 2, "cell": {"a": 6.308, "b": 8.462, "c": 8.497}, "sites": [["K", "2a", 0.25, 0.25, 0.1264], ["Os", "2b", 0.25, 0.75, 0.2612], ["Cl", "4e", 0.25, 0.6319, 0.7426], ["F", "4e", 0.25, 0.5232, 0.2583], ["F", "4f", 0.5328, 0.25, 0.585], ["F", "4f", 0.5337, 0.25, 0.9]]}}, "values": {"formation_energy_eV_per_atom": -1.901, "energy_above_hull_meV_per_atom": 81, "cohesive_energy_eV_per_atom": 3.65, "band_gap_eV": 2.14, "gap_is_direct": true, "least_direct_gap_eV": 2.14, "density_g_per_cm3": 3.22, "volume_Å3_per_atom": 21.37, "magnetic_order": "antiferromagnetic", "kind_of_order_is_decided_in_this_method": true, "net_moment_μB_per_formula_unit": 0.0, "formation_energy_with_spin_orbit_eV_per_atom": -1.903, "band_gap_with_spin_orbit_eV": 1.81, "dimensions_of_bonding": 2, "is_polar": false, "nearest_neighbours_Å": {"Os–F": 1.88, "Cl–Cl": 2.0, "K–F": 2.53}, "neighbours": {"K": "4 F (2 at 2.53 and 2 at 2.61 Å) and 4 Cl at 3.26 Å", "Os": "6 F (2 at 1.88, 2 at 1.89 and 2 at 1.90 Å) [OsF₆ octahedron]", "Cl": "1 Cl at 2.00 Å and 2 K at 3.26 Å", "F1": "1 Os at 1.89 Å and 1 K at 2.53 Å", "F2": "1 Os at 1.88 Å", "F3": "1 Os at 1.90 Å and 1 K at 2.61 Å"}, "lowest_mixture_of_other_formulas": [{"formula": "KOsF6", "space_group": "R-3", "share_of_atoms": 0.8, "formation_energy_eV_per_atom": -2.425, "structure_is_from": "the Materials Project"}, {"formula": "Cl2", "space_group": "Cmce", "share_of_atoms": 0.2, "formation_energy_eV_per_atom": -0.207, "structure_is_from": "the Materials Project"}], "energy_above_that_mixture_meV_per_atom": 81}, "notes_on_the_results": {"notes": ["DFT reaches this structure both by itself and after a learned potential has taken the relaxation's first steps. No distortion of lower symmetry was looked for, except any that an order of spins or orbitals brings, so the crystal may be unstable against one.", "The lowest orders that were compared lie within 1 meV per magnetic atom of each other, so in this method the crystal would order only below about 10 K, if at all, unless other pairs of spins couple more strongly.", "The crystal's relaxation moved far from the starting structure.", "The strongest bonds, judged by their lengths, form layers, and the shortest contact between those is Cl–F at 3.12 Å.", "Its band edges weren't searched for again with spin–orbit coupling, so its gap with that may be too wide."]}, "run_times": {"relaxation_and_ground_state": ["The learned potential PET-MAD, first guess at the structure, which DFT may not use (20 atoms): 21 s on 4 vCPUs (Intel Xeon).", "r²SCAN+rVV10 single point, 5 runs (20 atoms, 24 k-points): from 11 s (light settings) to 35 s (spin-polarised) on 4 vCPUs (Intel Xeon), summing to 2.1 min.", "r²SCAN+rVV10 single point, 5 runs (spin-polarised, light settings): from 4 s (20 atoms, 36 k-points) to 21 s (40 atoms, 12 k-points) on 16 vCPUs, summing to 72 s.", "r²SCAN+rVV10 relaxation, 7 runs (spin-polarised): from 11 s (20 atoms, 24 k-points, 2 steps) to 2.5 min (40 atoms, 64 k-points, 2 steps) on 16 vCPUs, summing to 4.8 min.", "r²SCAN+rVV10 single point with band energies, 3 runs (40 atoms, spin-polarised): from 27 s (8 k-points, bands at 11 k-points) to 1.8 min (64 k-points, bands at 59 k-points) on 16 vCPUs, summing to 2.7 min.", "r²SCAN+rVV10+SOC single point with band energies (40 atoms, 8 k-points, bands at 11 k-points): 2.0 min on 16 vCPUs (Intel Xeon).", "Together these used 3.0 vCPU-hours."]}}